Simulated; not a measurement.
{"formula": "Ra2CrTaO6", "space_group": "Fm-3m", "property": "Bader charges", "method": {"name": "r²SCAN+U (U = 1 eV on Cr), with Bader's analysis of the density", "program": "our DFT code", "known_error": "In our tests on over 100 crystals, our DFT code's and VASP's mean charges of an element differed by 0.01 e in the median, and by about 0.3 e at most, in perchlorates, where our DFT code's match a calculation with all the electrons."}, "notes": ["A Bader charge is not an oxidation state: in a salt it's usually smaller, and in an alloy it also counts how the atoms share the space.", "Our own script averages the atoms' charges, and gives any maximum of the density on a bond between two like atoms of a non-metal or metalloid to those atoms.", "The values leave out spin–orbit coupling.", "The remaining notes are on the crystal's structure and ground state.", "Nearly all the compounds of Ra from which the hull is built are copies of like elements' compounds, so a missing competing phase is likelier than usual.", "In our tests on oxides, the gap in r²SCAN with a U missed measured ones by 0.5 eV on average, and was about as often too wide as too narrow.", "r²SCAN+U can choose the wrong magnetic order, or give one to a crystal that really has none."], "caution": "The crystal's structure or ground state is in some doubt; see the notes after the results.", "values": {"mean_charges_e": {"Ra": 1.62, "Cr": 1.9, "Ta": 2.93, "O": -1.34}, "mean_basin_volumes_Å3": {"Ra": 22.7, "Cr": 8.2, "Ta": 9.1, "O": 12.3}}, "structure": {"cell": {"a": 8.171}, "sites": [["Ra", "8c", 0.25, 0.25, 0.25], ["Cr", "4a", 0, 0, 0], ["Ta", "4b", 0.5, 0.5, 0.5], ["O", "24e", 0.2533, 0, 0]], "relaxed_in": "r²SCAN+U (U = 1 eV on Cr)", "starting_structure": "a guess, made by putting other elements into a known structure and scaling its cell"}, "ground_state": {"method": "r²SCAN+U", "program": "our DFT code", "energy_above_hull_meV_per_atom": 28, "magnetic_order": "antiferromagnetic"}, "notes_on_the_results": {"notes": ["The remaining notes are on the crystal's structure and ground state.", "The crystal lies 28 meV per atom above another structure of this formula, one built by analogy with a form of Ba₂CrTaO₆, in space group P6_3/mmc.", "In rougher runs, whose k-points may differ, another magnetic order lies only 0.8 meV per Cr above the one that is given, and has a gap in r²SCAN+U that is about 0.4 eV wider."]}, "run_times": {"this_property": ["Our DFT code, r²SCAN+U single point with Bader charges (20 atoms, 216 k-points, spin-polarised): 46 s on 16 vCPUs (Intel Xeon)."]}}